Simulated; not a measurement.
{"formula": "MgWPt6", "space_group": "Fm-3m", "property": "Bader charges", "method": {"name": "r²SCAN, with Bader's analysis of the density", "program": "our DFT code", "known_error": "In our tests on over 100 crystals, our DFT code's and VASP's mean charges of an element differed by 0.01 e in the median, and by about 0.3 e at most, in perchlorates, where our DFT code's match a calculation with all the electrons."}, "notes": ["A Bader charge is not an oxidation state: in a salt it's usually smaller, and in an alloy it also counts how the atoms share the space.", "Our own script averages the atoms' charges, and gives any maximum of the density on a bond between two like atoms of a non-metal or metalloid to those atoms.", "Electrons between the atoms, as in an electride, count as an atom's unless the density has a maximum there.", "The values leave out spin–orbit coupling."], "values": {"mean_charges_e": {"Mg": 1.67, "W": 1.33, "Pt": -0.5}, "mean_basin_volumes_Å3": {"Mg": 4.9, "W": 12.9, "Pt": 17.2}}, "structure": {"cell": {"a": 7.855}, "sites": [["Mg", "4a", 0, 0, 0], ["W", "4b", 0.5, 0.5, 0.5], ["Pt", "24d", 0, 0.25, 0.25]], "relaxed_in": "r²SCAN", "starting_structure": "a calculated one, made by putting other elements into a structure from the Materials Project or the Crystallography Open Database and relaxing it with the learned potential PET-OMat"}, "ground_state": {"method": "r²SCAN", "program": "our DFT code", "energy_above_hull_meV_per_atom": 12, "magnetic_order": "none"}, "notes_on_the_results": {"notes": ["The remaining notes are on the crystal's structure and ground state.", "The crystal lies 12 meV per atom above another structure of this formula, one from OQMD in space group P4/mmm."]}, "run_times": {"this_property": ["Our DFT code, r²SCAN single point with Bader charges (8 atoms, 9×9×9 k-mesh): 13 s on 4 vCPUs (AMD EPYC)."]}}